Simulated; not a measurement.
{"material": "amorphous Si₂N₂O", "defect": "C in place of Si", "method": "These results are calculated by density functional theory, in the hybrid HSE06 unless a key names another functional. The film is modelled by 6 periodic cells, with no surface, which were chosen from 32 for a low energy, a wide gap and few dangling bonds. First the learned potential PET-MAD-S 1.6 quenched 1 from the melt at about 60 K/ps, with springs to keep hot anions from pairing; learned NEP potentials quenched 5 from the melt at about 4 K/ps and a chosen density, with springs against gas molecules, and the learned PET-MAD-S 1.6 annealed those. r²SCAN then aged each by keeping whichever of over 100 local disturbances lowered it, and r²SCAN+rVV10 relaxed it to zero stress. Plain r²SCAN then relaxed its atoms once more. Each site is a random Si atom of a cell. The film only relaxes about the defect, and isn't melted or annealed with it, so an impurity that was there during growth may be bonded otherwise. Our plane-wave PAW DFT code relaxed each charge at fixed volume and spin, first in r²SCAN (500 eV) from distorted starts and from the neighbouring charges' structures, and then in HSE06 (450 eV) from the best of those, at the k-point (¼, ¼, ¼), with Γ too for the band edges. Spin–orbit coupling and zero-point motion are left out. Charged cells have Kumagai and Oba's correction, and vertical levels that of Gake et al., both in our own code, with the film's dielectric constants from perturbation theory in r²SCAN, at Γ in one to three of its cells.", "known_error": "In our tests, mostly on vacancies, H and main-group guests in oxides and nitrides, a site's thermodynamic level in HSE06 moved by 0.05 eV in VASP at the same structures (root mean square), by 0.2 in a cell four times as large, and by 0.2 with 60% more starts, which moved a mean of six sites by 0.1. Most hardly moved, and a few by 1 eV or more. Those starts moved HSE06's vertical levels by 0.4 eV, and formation energies in both HSE06 and r²SCAN by 0.2, apart from two sites in Si₃N₄. Where we compared them, HSE06's gaps of such cells lay from about 1.5 eV under measured ones (SiO₂ and AlN) to about 1 over (Nb₂O₅), so whether a level near an edge is in a real film's gap isn't settled.", "check_against_measurements": "We found no measured level of an identified defect in an amorphous nitride. In HSE06, eleven vertical levels in amorphous oxides were 0.9 eV from measured absorption, photoemission and detrapping energies (root mean square), which misses our bar of 0.6, though an absorption also has the attraction that these leave out. The error in a change was 1.2 eV, against 2.1 for predicting none. HSE06's thermodynamic levels in two silicate glasses failed against redox potentials in melts: under 80% of pairs were in order, and changes were worse than predicting none. A melt compensates each charge and these cells don't, and the errors follow the defect's charge, by about 1 eV for each unit.", "definitions": "A level is the Fermi level at which two relaxed charges are equal in energy, whatever barrier lies between them. A vertical level keeps the atoms of its first charge, and has no attraction between electron and hole. Each method's edges are its own highest filled and lowest empty levels of the same cell with nothing added. They can be tail states, and they and the film's own traps can lie on the miscoordinated atoms that a fast quench leaves. U is the level at which a charge gains an electron less that at which it loses one. It is given only at sites where every carrier is on or beside the defect, and the spin on the C changes in both steps with no bond between anions made or broken, so its mean needn't be the difference of the mean levels. A carrier counts as spread if under about half of it lies in a sphere of 15 atoms' volume. So small a cell can't hold a shallow, hydrogen-like state. A state with no unpaired electron is spin-restricted. Each method has its own state of each charge, which is the lowest that it found, except that one with a spread carrier has to be 0.7 eV lower to count, and one with a carrier trapped elsewhere 0.5 eV. Charges that weren't tried can be lower, as the film itself can trap further carriers. A bond is any contact within 0.45 Å of the covalent radii's sum that no third atom bridges at over 80°. Formation energies have the Fermi level at the method's own valence edge, and exchange atoms with graphite and Si. They leave out what the glass itself gained, where undoing the defect shows a gain. If the C held all the change, its formal valence would be the charge plus 4. An atom's spin or share is that in its Voronoi cell.", "charges_tried": ["+1", "0", "−1", "−2"], "site": "6 of 6", "place_angstrom": [9.8, 8.94, 7.67], "bonds_of_the_Si_that_was_there_in_r2scan": "N at 1.70, N at 1.74, N at 1.76, N at 1.87 Å", "the_host_cells_atoms_by_number_of_bonds_in_r2scan": {"N": {"3": 44}, "O": {"2": 20, "3": 2}, "Si": {"4": 42, "5": 2}}, "structure_before_relaxing_made_from_the_r2scan_host": {"lattice_angstrom": [[10.602, 0.083, -0.054], [0.084, 11.062, -0.032], [-0.054, -0.032, 10.816]], "positions_angstrom": {"N1": [1.18, 4.73, 6.43], "N2": [1.58, 5.72, 3.87], "N3": [7.95, 3.45, 2.6], "N4": [6.39, 2.63, 0.89], "N5": [0.71, 10.54, 4.69], "N6": [7.68, 6.04, 6.36], "N7": [5.09, 1.87, 3.32], "N8": [0.5, 0.35, 10.41], "N9": [1.75, 10.67, 7.6], "N10": [3.73, 3.99, 5.15], "N11": [10.57, 3.55, 3.62], "N12": [10.17, 7.51, 6.52], "N13": [0.47, 1.92, 6.33], "N14": [1.13, 6.64, 10.46], "N15": [5.77, 1.3, 9.47], "N16": [9.42, 2.08, 1.14], "N17": [5.32, 9.5, 9.59], "N18": [10.58, 5.58, 1.64], "N19": [3.13, 9.51, 5.32], "N20": [6.38, 7.42, 2.72], "N21": [7.07, 0.59, 7.64], "N22": [2.62, 10.17, 10.61], "N23": [6.09, 7.38, 8.45], "N24": [8.04, 8.15, 4.47], "N25": [5.72, 9.97, 3.44], "N26": [0.22, 8.9, 9.09], "N27": [7.38, 8.5, 0.16], "N28": [8.34, 10.9, 10.56], "N29": [8.08, 9.09, 7.98], "N30": [3.73, 8.57, 7.42], "N31": [8.54, 4.3, 10.58], "N32": [3.04, 10.73, 2.77], "N33": [9.77, 10.49, 6.89], "N34": [2.86, 6.34, 1.61], "N35": [1.71, 4.02, 0.22], "N36": [4.87, 0.29, 1.04], "N37": [4.46, 8.61, 1.33], "N38": [9.27, 6.07, 4.09], "N39": [8.59, 10.11, 2.65], "N40": [3.58, 7.42, 9.87], "N41": [3.68, 2.65, 10.72], "N42": [8.71, 1.93, 9.42], "N43": [9.44, 1.37, 3.97], "N44": [8.12, 6.32, 1.61], "O45": [0.46, 10.69, 2.09], "O46": [4.87, 2.58, 7.28], "O47": [5.35, 7.4, 5.78], "O48": [2.03, 2.79, 8.4], "O49": [5.41, 4.29, 3.02], "O50": [7.57, 10.56, 5.29], "O51": [3.0, 5.02, 9.05], "O52": [4.33, 0.14, 7.2], "O53": [5.16, 5.25, 7.16], "O54": [7.67, 3.92, 7.96], "O55": [6.46, 3.69, 5.6], "O56": [5.51, 6.3, 0.45], "O57": [1.63, 7.01, 8.02], "O58": [2.65, 6.65, 5.86], "O59": [9.03, 3.58, 5.77], "O60": [1.61, 8.43, 3.27], "O61": [1.81, 1.58, 1.53], "O62": [2.93, 3.52, 2.62], "O63": [3.9, 7.56, 3.81], "O64": [10.26, 3.92, 8.35], "O65": [10.0, 8.79, 0.72], "O66": [9.3, 6.73, 10.06], "Si67": [0.99, 6.46, 6.71], "Si68": [0.83, 3.27, 7.41], "Si69": [1.46, 5.56, 0.87], "Si70": [4.6, 0.22, 2.77], "Si71": [0.49, 0.11, 6.39], "Si72": [4.19, 3.35, 3.59], "Si73": [10.58, 5.25, 3.33], "Si74": [7.97, 6.9, 3.22], "Si75": [5.02, 3.87, 6.34], "Si76": [5.09, 8.48, 2.91], "Si77": [1.33, 10.3, 9.33], "Si78": [4.08, 7.1, 0.64], "Si79": [2.56, 2.9, 1.18], "Si80": [10.09, 2.6, 5.0], "Si81": [8.82, 3.58, 9.04], "Si82": [7.42, 0.81, 9.34], "Si83": [8.55, 9.61, 0.88], "Si84": [2.66, 3.58, 9.68], "Si85": [7.76, 4.31, 6.38], "Si86": [2.15, 9.88, 3.95], "Si87": [10.47, 7.86, 10.28], "Si88": [4.6, 8.18, 8.77], "Si89": [8.03, 3.11, 0.84], "Si90": [3.24, 10.12, 6.94], "Si91": [5.43, 1.14, 7.81], "Si92": [4.38, 9.95, 0.17], "Si93": [2.38, 5.04, 5.22], "Si94": [8.05, 10.49, 6.83], "Si95": [1.72, 11.09, 1.07], "Si96": [9.41, 2.57, 2.75], "Si97": [3.81, 7.97, 5.78], "Si98": [6.9, 8.67, 9.28], "Si99": [6.31, 2.99, 2.57], "Si100": [2.34, 6.48, 9.31], "Si101": [8.84, 7.02, 5.48], "Si102": [10.1, 10.91, 3.35], "Si103": [6.14, 6.57, 6.96], "Si104": [2.43, 7.05, 3.11], "Si105": [5.16, 1.74, 0.12], "Si106": [7.42, 9.69, 3.92], "Si107": [9.22, 5.72, 0.52], "Si108": [6.75, 7.16, 1.07], "Si109": [9.57, 1.02, 10.62], "C110": [9.8, 8.94, 7.67]}}, "gap_in_hse06_ev": 4.62, "gap_in_r2scan_ev": 3.67, "levels": [{"charges": "+1/0", "above_valence_edge_in_hse06_ev": 0.81, "below_conduction_edge_in_hse06_ev": 3.81, "above_valence_edge_in_r2scan_ev": 0.24, "notes_on_hse06": ["Here a carrier lies mainly on the film's atoms beyond the defect's first neighbours at charge +1, in a trap that the film has anyway or that the defect made."]}, {"charges": "0/−1", "above_valence_edge_in_hse06_ev": 4.13, "below_conduction_edge_in_hse06_ev": 0.49, "above_valence_edge_in_r2scan_ev": 3.27}, {"charges": "−1/−2", "above_valence_edge_in_hse06_ev": 2.67, "below_conduction_edge_in_hse06_ev": 1.95, "above_valence_edge_in_r2scan_ev": 2.1}, {"charges": "0/−2", "above_valence_edge_in_hse06_ev": 3.4, "below_conduction_edge_in_hse06_ev": 1.22, "above_valence_edge_in_r2scan_ev": 2.69}], "vertical_levels": [{"from_charge": "0", "to_charge": "−1", "above_valence_edge_in_hse06_ev": 5.1, "below_conduction_edge_in_hse06_ev": -0.48, "notes_on_hse06": ["Here it lies within the conduction band."]}, {"from_charge": "−1", "to_charge": "0", "above_valence_edge_in_hse06_ev": 0.79, "below_conduction_edge_in_hse06_ev": 3.83}, {"from_charge": "−1", "to_charge": "−2", "above_valence_edge_in_hse06_ev": 4.79, "below_conduction_edge_in_hse06_ev": -0.17, "notes_on_hse06": ["Here it lies within the conduction band."]}, {"from_charge": "−2", "to_charge": "−1", "above_valence_edge_in_hse06_ev": 1.03, "below_conduction_edge_in_hse06_ev": 3.59}], "u_by_charge_in_hse06_ev": {"−1": -1.46}, "states_in_hse06": [{"charge": "+1", "unpaired_electrons": 1, "carriers": "some trapped elsewhere in the film", "lowest_of_the_charges_tried_at_fermi_levels": "below 0.81 eV", "formation_energy_in_r2scan_ev": 3.38, "correction_included_in_hse06_ev": 0.22, "bonds_of_the_added_C": "N at 1.33, N at 1.39, N at 1.39 Å", "atoms_with_most_spin": [{"atom": "N32", "spin": 0.79, "from_the_added_atom_angstrom": 6.6, "bonds": "Si at 1.72, Si at 1.73 Å"}, {"atom": "N19", "spin": 0.11, "from_the_added_atom_angstrom": 5.0, "bonds": "Si at 1.70, Si at 1.72, Si at 1.75 Å"}], "other_minima": [{"uncorrected_energy_over_this_in_hse06_ev": 0.35, "unpaired_electrons": 1}], "unpaired_electrons_tried_in_either_method": [1], "starts": {"HSE06": 3, "r²SCAN": 12}, "largest_force_ev_per_angstrom": 0.038, "relaxed_positions_of_atoms_that_moved_over_0.15_angstrom": {"N7": [5.23, 1.88, 3.37], "N8": [0.37, 0.39, 10.28], "N12": [10.32, 7.33, 6.15], "N23": [6.17, 7.5, 8.42], "N26": [-0.04, 9.04, 9.03], "N29": [8.24, 9.23, 8.18], "N32": [3.25, 10.85, 3.34], "N33": [9.73, 10.56, 7.23], "N38": [9.15, 5.9, 4.0], "N42": [8.56, 1.95, 9.44], "O50": [7.75, 10.45, 5.31], "O61": [1.97, 1.45, 1.5], "Si70": [4.77, 0.26, 2.89], "Si86": [2.07, 9.83, 4.08], "Si95": [1.48, 11.17, 0.82], "Si101": [8.94, 6.94, 5.38], "C110": [9.58, 9.57, 8.18]}}, {"charge": "0", "unpaired_electrons": 0, "lowest_of_the_charges_tried_at_fermi_levels": "above 0.81 eV and below 3.40 eV", "formation_energy_in_r2scan_ev": 3.62, "bonds_of_the_added_C": "N at 1.32, N at 1.39, N at 1.40 Å", "unpaired_electrons_tried_in_either_method": [0], "starts": {"HSE06": 1, "r²SCAN": 16}, "largest_force_ev_per_angstrom": 0.026, "relaxed_positions_of_atoms_that_moved_over_0.15_angstrom": {"N8": [0.35, 0.68, 9.87], "N12": [10.32, 7.34, 6.14], "N15": [5.64, 1.23, 9.47], "N22": [2.51, 10.23, 10.72], "N23": [6.2, 7.49, 8.4], "N26": [-0.02, 9.1, 9.07], "N29": [8.26, 9.23, 8.19], "N33": [9.77, 10.53, 7.2], "N38": [9.16, 5.92, 3.99], "N42": [8.41, 2.08, 9.64], "O50": [7.7, 10.45, 5.33], "O61": [1.76, 1.54, 1.39], "Si77": [1.32, 10.49, 9.35], "Si89": [8.07, 3.0, 0.7], "Si95": [2.0, 11.02, 1.47], "Si101": [8.94, 6.95, 5.38], "C110": [9.62, 9.58, 8.2]}}, {"charge": "−1", "unpaired_electrons": 1, "carriers": "on or beside the defect", "formation_energy_in_r2scan_ev": 6.9, "correction_included_in_hse06_ev": 0.32, "bonds_of_the_added_C": "N at 1.29, N at 1.33 Å", "atoms_with_most_spin": [{"atom": "C110", "spin": 0.67}], "other_minima": [{"uncorrected_energy_over_this_in_hse06_ev": -0.36, "unpaired_electrons": 1, "carriers": "some trapped elsewhere in the film"}], "unpaired_electrons_tried_in_either_method": [1], "starts": {"HSE06": 2, "r²SCAN": 20}, "largest_force_ev_per_angstrom": 0.016, "relaxed_positions_of_atoms_that_moved_over_0.15_angstrom": {"N8": [0.36, 0.73, 9.85], "N12": [10.29, 7.33, 6.14], "N15": [5.74, 1.09, 9.4], "N17": [5.07, 9.48, 9.7], "N21": [7.19, 1.1, 7.39], "N22": [2.46, 10.24, 10.79], "N23": [6.14, 7.56, 8.44], "N26": [0.18, 9.1, 9.05], "N27": [7.28, 8.65, 0.26], "N28": [8.41, 10.98, 10.72], "N29": [7.57, 9.97, 8.45], "N33": [9.79, 10.5, 7.18], "N38": [9.12, 5.92, 3.98], "N42": [8.41, 2.03, 9.65], "O50": [7.71, 10.4, 5.38], "O52": [4.48, 0.16, 7.08], "Si77": [1.38, 10.56, 9.37], "Si82": [7.42, 0.6, 9.27], "Si89": [8.08, 2.96, 0.66], "Si91": [5.52, 1.26, 7.72], "Si92": [4.23, 9.94, 0.27], "Si94": [7.99, 10.7, 6.93], "Si95": [1.98, 11.05, 1.51], "Si98": [6.71, 8.91, 9.43], "C110": [9.94, 9.51, 8.06]}}, {"charge": "−2", "unpaired_electrons": 0, "carriers": "on or beside the defect", "lowest_of_the_charges_tried_at_fermi_levels": "above 3.40 eV", "formation_energy_in_r2scan_ev": 9.0, "correction_included_in_hse06_ev": 1.1, "bonds_of_the_added_C": "N at 1.26, N at 1.46, Si at 1.92 Å", "unpaired_electrons_tried_in_either_method": [0, 2], "starts": {"HSE06": 1, "r²SCAN": 30}, "largest_force_ev_per_angstrom": 0.042, "relaxed_positions_of_atoms_that_moved_over_0.15_angstrom": {"N8": [0.48, 0.53, 10.34], "N9": [1.99, 10.93, 7.53], "N12": [10.31, 7.31, 6.03], "N14": [0.96, 6.59, 10.35], "N15": [5.8, 1.13, 9.36], "N17": [5.11, 9.48, 9.72], "N20": [6.23, 7.33, 2.7], "N21": [7.26, 1.05, 7.33], "N23": [6.12, 7.54, 8.45], "N24": [7.97, 8.0, 4.38], "N26": [-0.62, 8.6, 8.79], "N27": [7.29, 8.57, 0.26], "N28": [8.36, 10.93, 10.76], "N29": [7.57, 9.97, 8.44], "N32": [3.15, 10.75, 2.94], "N33": [9.95, 10.57, 7.27], "N34": [2.71, 6.41, 1.58], "N37": [4.32, 8.63, 1.38], "N38": [9.08, 5.87, 3.98], "N44": [7.96, 6.24, 1.56], "O50": [7.89, 10.32, 5.4], "O52": [4.59, 0.13, 7.01], "O56": [5.39, 6.37, 0.38], "O66": [9.08, 6.58, 10.08], "Si74": [7.81, 6.76, 3.18], "Si77": [1.39, 10.59, 9.18], "Si82": [7.45, 0.55, 9.21], "Si87": [10.2, 7.75, 10.12], "Si90": [3.41, 10.19, 6.89], "Si91": [5.6, 1.24, 7.66], "Si92": [4.24, 9.97, 0.26], "Si94": [8.15, 10.65, 6.97], "Si95": [1.56, 11.2, 0.92], "Si98": [6.73, 8.89, 9.42], "Si101": [8.89, 6.92, 5.37], "Si107": [9.1, 5.61, 0.54], "C110": [10.5, 9.76, 8.35]}}]}